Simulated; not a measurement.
{"formula": "SrHgCd", "space_group": "P-6m2", "property": "plasma frequency and Fermi velocity", "method": {"name": "r²SCAN", "program": "The DFT code and BoltzTraP2 26.3.1", "known_error": "In our tests on 28 metals, its plasma frequencies missed the measured ones by 13% in the median and were mostly too high, most of all in the magnets Fe and FeSn, at 1.7 and 2.6 times the measured."}, "notes": ["BoltzTraP2 interpolated the bands from 444 irreducible k-points. The sums over the Fermi surface are at 300 K, without spin–orbit coupling. The plasma frequency is Drude's, unscreened. All electrons are taken to have one mean free path λ, which isn't calculated. Correlations that make electrons heavier are left out."], "caution": "The crystal's structure or ground state is in some doubt; see the notes after the results.", "values": {"plasma_frequency_eV": 4.81, "rms_fermi_velocity_1e5_m_per_s": 6.38, "resistivity_times_mean_free_path_1e-16_ohm_m2": 14.9, "lowest_plasma_frequency_eV": 4.77, "highest_plasma_frequency_eV": 4.82, "resistivity_times_mean_free_path_along_best_axis_1e-16_ohm_m2": 14.4, "resistivity_times_mean_free_path_along_worst_axis_1e-16_ohm_m2": 16.2}, "structure": {"cell": {"a": 5.01, "c": 4.002}, "sites": [["Sr", "1a", 0, 0, 0], ["Hg", "1d", "1/3", "2/3", 0.5], ["Cd", "1f", "2/3", "1/3", 0.5]], "relaxed_in": "r²SCAN", "starting_structure": "a calculated one from the Alexandria database"}, "ground_state": {"method": "r²SCAN", "program": "dft", "energy_above_hull_meV_per_atom": 8, "magnetic_order": "none"}, "notes_on_the_results": {"notes": ["The plasma frequency is 4.82 eV in the ab plane and 4.77 along c, with a root mean square of 4.81. On their own k-mesh, these sums have 0.63 states per eV and atom at the Fermi level.", "The resistivity times λ is 14.4 × 10⁻¹⁶ Ω m² in the ab plane and 16.2 along c, with a harmonic mean of 14.9.", "The remaining notes are on the crystal's structure and ground state.", "The crystal lies 8 meV per atom above another structure of this formula, one built by analogy with a form of SrAuCd, in space group Pnma."]}, "run_times": {"this_property": ["r²SCAN single point with band energies, 5 runs (3 atoms, 640 k-points): from 17 s (bands at 84 k-points) to 25 s (bands at 320 k-points) on 4 vCPUs (Intel Xeon), summing to 94 s.", "BoltzTraP2, band interpolation and Boltzmann transport, 3 runs (3 atoms, 4 bands): from 11 s (444 irreducible k-points) to 14 s (189 irreducible k-points) on 4 vCPUs (AMD EPYC), summing to 37 s.", "Together these used 8.7 vCPU-minutes."]}}